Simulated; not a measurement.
{"formula": "SrLu2O4", "space_group": "Pnma", "property": "self-trapping of a carrier as a small polaron", "of": {"carrier": "electron"}, "method": {"name": "r²SCAN supercell at one k-point, searched from several distortions in PBEsol, with the carrier's self-interaction avoided by taking its energy from an orbital of the distorted, neutral cell and its forces from a run with a twentieth of it, and corrected for the cell's size", "program": "VASP 6.6.1, with our DFT code for the permittivities, and pydefect 0.10.1 for the correction", "known_error": "In 34 cases in oxides and halides, of which only three were free holes, it agreed with measurement on whether a carrier traps itself."}, "notes": ["A starting distortion around a single atom was calculated for Lu and Sr, and for no other element.", "Only a few of the crystal's bonds and sites were distorted, so a trap elsewhere isn't ruled out.", "The remaining notes are on the crystal's structure and ground state.", "The gap in r²SCAN is typically 20 to 30% too narrow, by our tests."], "caution": "The crystal's structure or ground state is in some doubt; see the notes after the results.", "values": {"trapping_energy_eV": 0.0}, "structure": {"cell": {"a": 9.965, "b": 3.331, "c": 11.73}, "sites": [["Sr", "4c", 0.2462, 0.25, 0.1508], ["Lu", "4c", 0.0739, 0.25, 0.3883], ["Lu", "4c", 0.0786, 0.25, 0.8912], ["O", "4c", 0.0757, 0.25, 0.5762], ["O", "4c", 0.2902, 0.25, 0.8306], ["O", "4c", 0.3776, 0.25, 0.521], ["O", "4c", 0.4816, 0.25, 0.2832]], "relaxed_in": "r²SCAN", "starting_structure": "a calculated one from the Open Quantum Materials Database"}, "ground_state": {"method": "r²SCAN", "program": "our DFT code", "energy_above_hull_meV_per_atom": 0, "magnetic_order": "none"}, "notes_on_the_results": {"notes": ["The supercell has 84 atoms, and its images lie 10.0 Å apart. In that cell, at one mean-value k-point, away from Γ, VASP relaxed four starting distortions with PBEsol, in which none bound the electron, and then the likeliest of them with r²SCAN. In r²SCAN, at that k-point, the undistorted cell's lowest empty orbital is 55% on Lu, 36% on Sr and 8% on O, counting only what lies within spheres about the atoms, which would miss much of it if it is s-like.", "No self-trapped electron was found. Held on and around one Lu (one with 6 O neighbours), it costs 0.20 eV more than a free electron at the conduction-band bottom, and is on the verge of spreading out. So the trapping energy is given as 0. A large polaron, wider than the cell, isn't ruled out.", "The remaining notes are on the crystal's structure and ground state.", "Learned potentials relaxed some other structures of this formula and put them higher, and DFT didn't calculate them, so one may still be lower."]}, "run_times": {"this_property": ["Our DFT code, r²SCAN single point (28 atoms, 24 k-points): 17 s on 4 vCPUs (AMD EPYC).", "Our DFT code, r²SCAN DFPT Γ-point phonons, permittivity and Born charges with their ground state (28 atoms, 24 k-points, further k-points of its own for the field's response): 2.2 min on 16 vCPUs (AMD EPYC).", "pydefect, finite-size charge corrections, 3 runs: 2 to 8 s each on 4 vCPUs (AMD EPYC), summing to 14 s."]}}